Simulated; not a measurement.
{"material": "Ir(001) on Re-ended ReB₂(0001) (rhenium diboride structure)", "family": "metal films on borides", "design": {"metal": "Ir(001)", "substrate": "ReB2(0001):Re"}, "interface": "Ir(001) on Re-ended ReB₂(0001) (rhenium diboride structure)", "metal_structure": "fcc", "model": "A clean film on a clean face, at 0 K. It is strained to a common cell with at least six of its atoms to a layer, and never to a smaller one or a multiple of that, even where the two lattices match, so it usually meets the face at many different sites. The work of adhesion is the work to part them, or twice the metal's surface energy if that is less. The contact angle follows from it by the Young–Dupré equation.", "method": "r²SCAN+rVV10 with PAW at 450 eV, in the DFT code. The learned potential PET-MAD searched for the face's reconstruction and the film's placing, and DFT relaxed the lowest that it found, with the ceramic's lower half held and the film's outer layers rigid. There is no dipole correction. Each material's crystal and surface energy, and an insulator's band edges, were calculated once beforehand, and aren't among this design's timed runs.", "check_against_measurements": {"summary": "The work of adhesion was compared with published wetting, mostly read at second hand (Samsonov 1973, Passerone 2006 and 2007, and others). Nearly all is of liquid drops, whose works were divided by 0.78, the median ratio of the liquids' measured tensions to the calculated surface energies. On 18 pairs, changes were 1.21 J/m² off, against 1.36 for predicting none. All 18 were calculated to wet fully, though 13 were measured at over 90°, perhaps on oxidised faces. Each value is then twice the metal's surface energy, whatever the substrate. With one disputed pair, Cu on TiB₂, the method is no better than predicting no change. The height is unchecked. Those pairs are all on TiB₂, ZrB₂ and HfB₂, so the other borides are unchecked, as are films of Sb, Bi and compounds.", "properties": {"work of adhesion": {"bar": "missed, with an error in a change of 1.21 J/m² where at most 0.45 was allowed, and 55% of signs right where 80% were needed", "least_change_taken_as_resolved": "1.3 J/m²"}}}, "known_limit": "The work to part is the strained film's, while the metal's surface energy is the unstrained one. The contact angle, the cap on the work of adhesion and any interface energy therefore mix the two, and may be biased where the strain changes the film's area by over 5%, as it does in this cell. The size of that bias wasn't calculated.", "warnings": ["This face's ending names its highest atoms, or an ionic crystal's highest cation, which needn't make up its whole outer plane."], "work_of_adhesion_J_per_m2": 6.09, "work_to_part_J_per_m2": 6.09, "work_to_part_before_sides_relax_J_per_m2": 6.67, "work_to_part_by_PET_MAD_J_per_m2": 5.61, "given_back_as_sides_relax_J_per_m2": {"film": 0.32, "ceramic": 0.27}, "contact_angle_degrees": 44, "metal_surface_energy_J_per_m2": 3.55, "ceramic_surface_energy_mean_of_both_faces_J_per_m2": 4.27, "first_layer_above_highest_ceramic_atom_angstrom": 2.1, "first_layer_to_nearest_ceramic_atom": {"Ir–Re": {"least_angstrom": 2.41, "mean_angstrom": 2.52, "film_atoms": 11, "film_atoms_near_the_least": 11, "near_means_within_angstrom": 0.35}, "Ir–B": {"least_angstrom": 3.58, "mean_angstrom": 3.79, "film_atoms": 11, "film_atoms_near_the_least": 7, "near_means_within_angstrom": 0.35}}, "in_the_top_angstrom_of_a_cell_of_the_bare_face": "1 Re", "area_angstrom2": 87.2, "film_principal_strains": [0.0686, 0.0096], "angle_as_laid_between_film_shortest_in_plane_bond_and_face_shortest_repeat_degrees": 13.9, "k_mesh": [3, 3, 1], "crystals": ["ReB₂ is indexed in P63/mmc, with a = 2.897 Å, c = 7.457 Å, as DFT relaxed it. It started from the Crystallography Open Database's entry 2310090, which PET-MAD relaxed first."], "structure_relaxed_by_PET_MAD": {"cell_angstrom": [[4.346, 7.527, 0.0], [-10.14, 2.509, 0.0], [0.0, 0.0, 31.732]], "elements": ["Re", "Re", "Re", "Re", "Re", "Re", "Re", "Re", "Re", "Re", "Re", "Re", "B", "B", "B", "B", "B", "B", "B", "B", "B", "B", "B", "B", "B", "B", "B", "B", "B", "B", "B", "B", "B", "B", "B", "B", "Re", "Re", "Re", "Re", "Re", "Re", "Re", "Re", "Re", "Re", "Re", "Re", "B", "B", "B", "B", "B", "B", "B", "B", "B", "B", "B", "B", "B", "B", "B", "B", "B", "B", "B", "B", "B", "B", "B", "B", "Re", "Re", "Re", "Re", "Re", "Re", "Re", "Re", "Re", "Re", "Re", "Re", "B", "B", "B", "B", "B", "B", "B", "B", "B", "B", "B", "B", "B", "B", "B", "B", "B", "B", "B", "B", "B", "B", "B", "B", "Re", "Re", "Re", "Re", "Re", "Re", "Re", "Re", "Re", "Re", "Re", "Re", "B", "B", "B", "B", "B", "B", "B", "B", "B", "B", "B", "B", "B", "B", "B", "B", "B", "B", "B", "B", "B", "B", "B", "B", "Ir", "Ir", "Ir", "Ir", "Ir", "Ir", "Ir", "Ir", "Ir", "Ir", "Ir", "Ir", "Ir", "Ir", "Ir", "Ir", "Ir", "Ir", "Ir", "Ir", "Ir", "Ir", "Ir", "Ir", "Ir", "Ir", "Ir", "Ir", "Ir", "Ir", "Ir", "Ir", "Ir", "Ir", "Ir", "Ir", "Ir", "Ir", "Ir", "Ir", "Ir", "Ir", "Ir", "Ir"], "positions_angstrom": [[-5.897, 6.667, 18.309], [-2.868, 6.637, 18.412], [0.13, 6.743, 18.319], [-7.316, 4.122, 18.308], [-4.451, 4.238, 18.409], [-1.342, 4.181, 18.381], [1.494, 4.19, 18.284], [-4.351, 9.091, 18.34], [-5.818, 1.665, 18.333], [-2.862, 1.752, 18.381], [0.036, 1.671, 18.306], [2.786, 6.777, 18.307], [-7.268, 5.811, 16.826], [-4.364, 5.857, 16.891], [-1.412, 5.854, 16.894], [-8.702, 3.282, 16.836], [-5.829, 3.33, 16.874], [-2.9, 3.398, 16.92], [0.038, 3.34, 16.848], [-5.824, 8.352, 16.86], [-2.897, 8.316, 16.872], [0.004, 8.397, 16.875], [-1.439, 0.881, 16.853], [1.462, 5.856, 16.82], [-5.809, 6.677, 16.135], [-2.892, 6.662, 16.189], [0.005, 6.706, 16.135], [-7.26, 4.149, 16.121], [-4.361, 4.188, 16.195], [-1.434, 4.19, 16.181], [1.453, 4.18, 16.104], [-4.356, 9.156, 16.145], [-5.801, 1.66, 16.145], [-2.898, 1.716, 16.174], [0.008, 1.666, 16.124], [2.897, 6.711, 16.126], [-7.245, 5.842, 14.6], [-4.346, 5.848, 14.644], [-1.446, 5.853, 14.644], [-8.696, 3.324, 14.61], [-5.794, 3.34, 14.628], [-2.898, 3.36, 14.656], [-0.001, 3.346, 14.614], [-5.801, 8.357, 14.622], [-2.899, 8.344, 14.633], [0.006, 8.375, 14.631], [-1.453, 0.85, 14.62], [1.451, 5.862, 14.6], [-5.796, 6.685, 13.109], [-2.898, 6.685, 13.118], [-0.002, 6.694, 13.111], [-7.245, 4.172, 13.105], [-4.348, 4.181, 13.12], [-1.451, 4.184, 13.118], [1.447, 4.18, 13.101], [-4.347, 9.189, 13.108], [-5.797, 1.669, 13.115], [-2.9, 1.681, 13.117], [-0.001, 1.671, 13.106], [2.896, 6.694, 13.105], [-7.245, 5.851, 12.387], [-4.346, 5.852, 12.404], [-1.45, 5.854, 12.404], [-8.694, 3.34, 12.39], [-5.794, 3.342, 12.398], [-2.9, 3.348, 12.409], [-0.004, 3.345, 12.392], [-5.797, 8.361, 12.395], [-2.898, 8.358, 12.4], [-0.001, 8.366, 12.4], [-1.452, 0.839, 12.395], [1.446, 5.856, 12.387], [-5.794, 6.691, 10.878], [-2.897, 6.691, 10.878], [0.0, 6.691, 10.878], [-7.243, 4.182, 10.878], [-4.346, 4.182, 10.878], [-1.449, 4.182, 10.878], [1.449, 4.182, 10.878], [-4.346, 9.2, 10.878], [-5.794, 1.673, 10.878], [-2.897, 1.673, 10.878], [0.0, 1.673, 10.878], [2.897, 6.691, 10.878], [-7.243, 5.854, 9.368], [-4.346, 5.854, 9.368], [-1.448, 5.854, 9.368], [-8.691, 3.345, 9.368], [-5.794, 3.345, 9.368], [-2.897, 3.345, 9.368], [0.0, 3.345, 9.368], [-5.794, 8.363, 9.368], [-2.897, 8.363, 9.368], [0.0, 8.363, 9.368], [-1.448, 0.836, 9.368], [1.449, 5.854, 9.368], [-5.794, 6.69, 8.676], [-2.897, 6.69, 8.676], [0.0, 6.69, 8.676], [-7.243, 4.182, 8.676], [-4.345, 4.182, 8.676], [-1.448, 4.182, 8.676], [1.449, 4.182, 8.676], [-4.345, 9.2, 8.676], [-5.794, 1.672, 8.676], [-2.897, 1.672, 8.676], [0.0, 1.672, 8.676], [2.898, 6.69, 8.676], [-7.242, 5.854, 7.167], [-4.345, 5.854, 7.167], [-1.448, 5.854, 7.167], [-8.691, 3.345, 7.167], [-5.794, 3.345, 7.167], [-2.896, 3.345, 7.167], [0.001, 3.345, 7.167], [-5.794, 8.363, 7.167], [-2.896, 8.363, 7.167], [0.001, 8.363, 7.167], [-1.448, 0.836, 7.167], [1.45, 5.854, 7.167], [-7.242, 7.526, 5.5], [-4.345, 7.526, 5.5], [-1.448, 7.526, 5.5], [-8.691, 5.017, 5.5], [-5.794, 5.017, 5.5], [-2.896, 5.017, 5.5], [0.001, 5.017, 5.5], [-5.794, 10.036, 5.5], [-7.242, 2.508, 5.5], [-4.345, 2.508, 5.5], [-1.448, 2.508, 5.5], [1.45, 7.526, 5.5], [1.45, 4.181, 5.547], [-5.793, 6.69, 5.547], [-2.896, 6.69, 5.547], [0.001, 1.672, 5.547], [-7.242, 4.181, 5.547], [-4.345, 4.181, 5.547], [-1.448, 4.181, 5.547], [2.898, 6.69, 5.547], [-4.345, 9.199, 5.547], [-5.793, 1.672, 5.547], [-2.896, 1.672, 5.547], [0.001, 6.69, 5.547], [-6.834, 4.574, 20.71], [1.2, 4.076, 20.719], [-0.939, 2.244, 20.585], [-2.841, 4.231, 20.567], [-4.658, 6.272, 20.543], [-6.437, 8.269, 20.435], [-0.868, 6.072, 20.544], [-2.718, 8.25, 20.498], [-9.039, 2.899, 20.498], [1.362, 7.825, 20.553], [-4.884, 2.443, 20.582], [-6.944, 2.6, 22.448], [-8.914, 4.639, 22.483], [-0.896, 0.288, 22.412], [-2.909, 2.346, 22.448], [-4.832, 4.423, 22.464], [-6.858, 6.541, 22.442], [-0.809, 4.173, 22.465], [-2.741, 6.229, 22.456], [-4.69, 8.299, 22.437], [1.317, 6.002, 22.477], [-0.645, 8.037, 22.451], [-6.896, 4.526, 24.315], [1.269, 4.07, 24.315], [-0.838, 2.245, 24.315], [-2.813, 4.298, 24.315], [-4.789, 6.351, 24.315], [-6.764, 8.404, 24.315], [-0.706, 6.123, 24.315], [-2.682, 8.176, 24.315], [-9.003, 2.701, 24.315], [1.401, 7.948, 24.315], [-4.92, 2.473, 24.315], [-6.962, 2.587, 26.232], [-8.937, 4.64, 26.232], [-0.904, 0.306, 26.232], [-2.879, 2.359, 26.232], [-4.854, 4.412, 26.232], [-6.83, 6.465, 26.232], [-0.772, 4.184, 26.232], [-2.747, 6.237, 26.232], [-4.723, 8.29, 26.232], [1.335, 6.009, 26.232], [-0.64, 8.062, 26.232]]}, "structure_relaxed_by_DFT": {"cell_angstrom": [[4.346, 7.527, 0.0], [-10.14, 2.509, 0.0], [0.0, 0.0, 31.732]], "elements": ["Re", "Re", "Re", "Re", "Re", "Re", "Re", "Re", "Re", "Re", "Re", "Re", "B", "B", "B", "B", "B", "B", "B", "B", "B", "B", "B", "B", "B", "B", "B", "B", "B", "B", "B", "B", "B", "B", "B", "B", "Re", "Re", "Re", "Re", "Re", "Re", "Re", "Re", "Re", "Re", "Re", "Re", "B", "B", "B", "B", "B", "B", "B", "B", "B", "B", "B", "B", "B", "B", "B", "B", "B", "B", "B", "B", "B", "B", "B", "B", "Re", "Re", "Re", "Re", "Re", "Re", "Re", "Re", "Re", "Re", "Re", "Re", "B", "B", "B", "B", "B", "B", "B", "B", "B", "B", "B", "B", "B", "B", "B", "B", "B", "B", "B", "B", "B", "B", "B", "B", "Re", "Re", "Re", "Re", "Re", "Re", "Re", "Re", "Re", "Re", "Re", "Re", "B", "B", "B", "B", "B", "B", "B", "B", "B", "B", "B", "B", "B", "B", "B", "B", "B", "B", "B", "B", "B", "B", "B", "B", "Ir", "Ir", "Ir", "Ir", "Ir", "Ir", "Ir", "Ir", "Ir", "Ir", "Ir", "Ir", "Ir", "Ir", "Ir", "Ir", "Ir", "Ir", "Ir", "Ir", "Ir", "Ir", "Ir", "Ir", "Ir", "Ir", "Ir", "Ir", "Ir", "Ir", "Ir", "Ir", "Ir", "Ir", "Ir", "Ir", "Ir", "Ir", "Ir", "Ir", "Ir", "Ir", "Ir", "Ir"], "positions_angstrom": [[-5.918, 6.669, 18.28], [-2.866, 6.645, 18.378], [0.151, 6.756, 18.268], [-7.324, 4.119, 18.276], [-4.462, 4.251, 18.387], [-1.326, 4.196, 18.338], [1.493, 4.214, 18.262], [-4.344, 9.099, 18.318], [-5.806, 1.681, 18.294], [-2.868, 1.759, 18.371], [0.016, 1.662, 18.274], [2.764, 6.766, 18.263], [-7.275, 5.805, 16.8], [-4.374, 5.871, 16.868], [-1.402, 5.861, 16.864], [-8.712, 3.271, 16.806], [-5.839, 3.333, 16.847], [-2.903, 3.426, 16.898], [0.038, 3.329, 16.823], [-5.83, 8.353, 16.841], [-2.891, 8.312, 16.846], [0.002, 8.41, 16.847], [-1.442, 0.883, 16.829], [1.456, 5.851, 16.777], [-5.823, 6.681, 16.12], [-2.888, 6.662, 16.164], [0.011, 6.717, 16.109], [-7.267, 4.152, 16.105], [-4.37, 4.197, 16.172], [-1.427, 4.196, 16.157], [1.451, 4.181, 16.085], [-4.36, 9.15, 16.13], [-5.798, 1.668, 16.122], [-2.897, 1.728, 16.151], [0.004, 1.667, 16.105], [2.896, 6.717, 16.101], [-7.25, 5.838, 14.58], [-4.351, 5.856, 14.625], [-1.445, 5.858, 14.616], [-8.699, 3.322, 14.59], [-5.796, 3.345, 14.607], [-2.901, 3.368, 14.638], [-0.002, 3.346, 14.593], [-5.802, 8.356, 14.597], [-2.9, 8.347, 14.613], [0.009, 8.38, 14.607], [-1.46, 0.854, 14.6], [1.448, 5.858, 14.576], [-5.799, 6.686, 13.111], [-2.898, 6.687, 13.119], [0.002, 6.699, 13.109], [-7.247, 4.172, 13.106], [-4.348, 4.185, 13.118], [-1.449, 4.185, 13.116], [1.448, 4.181, 13.1], [-4.348, 9.189, 13.11], [-5.794, 1.673, 13.116], [-2.899, 1.687, 13.109], [-0.002, 1.672, 13.107], [2.894, 6.698, 13.104], [-7.244, 5.85, 12.366], [-4.346, 5.855, 12.386], [-1.448, 5.857, 12.383], [-8.694, 3.34, 12.374], [-5.793, 3.344, 12.378], [-2.898, 3.353, 12.393], [-0.003, 3.345, 12.372], [-5.798, 8.361, 12.374], [-2.896, 8.361, 12.383], [0.001, 8.368, 12.379], [-1.453, 0.841, 12.375], [1.447, 5.857, 12.365], [-5.794, 6.691, 10.878], [-2.897, 6.691, 10.878], [0.0, 6.691, 10.878], [-7.243, 4.182, 10.878], [-4.346, 4.182, 10.878], [-1.449, 4.182, 10.878], [1.449, 4.182, 10.878], [-4.346, 9.2, 10.878], [-5.794, 1.673, 10.878], [-2.897, 1.673, 10.878], [0.0, 1.673, 10.878], [2.897, 6.691, 10.878], [-7.243, 5.854, 9.368], [-4.346, 5.854, 9.368], [-1.448, 5.854, 9.368], [-8.691, 3.345, 9.368], [-5.794, 3.345, 9.368], [-2.897, 3.345, 9.368], [0.0, 3.345, 9.368], [-5.794, 8.363, 9.368], [-2.897, 8.363, 9.368], [0.0, 8.363, 9.368], [-1.448, 0.836, 9.368], [1.449, 5.854, 9.368], [-5.794, 6.69, 8.676], [-2.897, 6.69, 8.676], [0.0, 6.69, 8.676], [-7.243, 4.182, 8.676], [-4.345, 4.182, 8.676], [-1.448, 4.182, 8.676], [1.449, 4.182, 8.676], [-4.345, 9.2, 8.676], [-5.794, 1.672, 8.676], [-2.897, 1.672, 8.676], [0.0, 1.672, 8.676], [2.898, 6.69, 8.676], [-7.242, 5.854, 7.167], [-4.345, 5.854, 7.167], [-1.448, 5.854, 7.167], [-8.691, 3.345, 7.167], [-5.794, 3.345, 7.167], [-2.896, 3.345, 7.167], [0.001, 3.345, 7.167], [-5.794, 8.363, 7.167], [-2.896, 8.363, 7.167], [0.001, 8.363, 7.167], [-1.448, 0.836, 7.167], [1.45, 5.854, 7.167], [-7.242, 7.526, 5.5], [-4.345, 7.526, 5.5], [-1.448, 7.526, 5.5], [-8.691, 5.017, 5.5], [-5.794, 5.017, 5.5], [-2.896, 5.017, 5.5], [0.001, 5.017, 5.5], [-5.794, 10.036, 5.5], [-7.242, 2.508, 5.5], [-4.345, 2.508, 5.5], [-1.448, 2.508, 5.5], [1.45, 7.526, 5.5], [1.45, 4.181, 5.547], [-5.793, 6.69, 5.547], [-2.896, 6.69, 5.547], [0.001, 1.672, 5.547], [-7.242, 4.181, 5.547], [-4.345, 4.181, 5.547], [-1.448, 4.181, 5.547], [2.898, 6.69, 5.547], [-4.345, 9.199, 5.547], [-5.793, 1.672, 5.547], [-2.896, 1.672, 5.547], [0.001, 6.69, 5.547], [-6.776, 4.569, 20.62], [1.233, 4.067, 20.656], [-0.889, 2.246, 20.537], [-2.82, 4.189, 20.488], [-4.628, 6.259, 20.468], [-6.435, 8.277, 20.366], [-0.884, 6.055, 20.421], [-2.699, 8.215, 20.426], [-8.99, 2.897, 20.42], [1.407, 7.872, 20.501], [-4.86, 2.423, 20.51], [-6.927, 2.588, 22.351], [-8.862, 4.621, 22.394], [-0.858, 0.271, 22.33], [-2.884, 2.344, 22.376], [-4.774, 4.391, 22.38], [-6.818, 6.523, 22.364], [-0.807, 4.196, 22.376], [-2.708, 6.212, 22.378], [-4.66, 8.298, 22.352], [1.359, 6.0, 22.372], [-0.616, 8.019, 22.35], [-6.866, 4.518, 24.213], [1.3, 4.062, 24.213], [-0.808, 2.237, 24.213], [-2.783, 4.29, 24.213], [-4.758, 6.343, 24.213], [-6.734, 8.396, 24.213], [-0.676, 6.114, 24.213], [-2.651, 8.167, 24.213], [-8.973, 2.693, 24.213], [1.431, 7.939, 24.213], [-4.89, 2.465, 24.213], [-6.931, 2.579, 26.13], [-8.907, 4.632, 26.13], [-0.874, 0.298, 26.13], [-2.849, 2.351, 26.13], [-4.824, 4.404, 26.13], [-6.8, 6.457, 26.13], [-0.742, 4.176, 26.13], [-2.717, 6.229, 26.13], [-4.692, 8.282, 26.13], [1.365, 6.0, 26.13], [-0.61, 8.053, 26.13]]}, "run_times": ["search of a film's placings with PET-MAD (188 atoms): 102 s on 16 vCPUs (AMD EPYC).", "r²SCAN+rVV10 relaxation of a slab, 5 runs (44 to 188 atoms): 53 to 909 s each on 16 vCPUs (AMD EPYC, Intel Xeon)."]}